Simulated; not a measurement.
{"formula": "K2TiH2F8", "space_group": "P2_1/c", "property": "spin–orbit splittings at the band edges", "method": {"name": "r²SCAN with spin–orbit coupling", "program": "dft", "known_error": "In our tests on 11 semiconductors with no atom heavier than tellurium, r²SCAN's split-off energies were typically 5% under the measured ones (in Carrier and Wei, arXiv:cond-mat/0403409), while its gaps are usually too narrow, and its spin splittings have had only one test against measurement (Sakano et al., arXiv:1205.3005)."}, "notes": ["The bands, and so the gap, were made self-consistent with spin–orbit coupling, with no atom moved.", "The crystal has an inversion, which with time reversal keeps every level twofold, so no band's spins are split.", "Coordinates of k are in the reciprocal axes of the conventional cell.", "The remaining notes are on the crystal's structure and ground state.", "The gap of a halide in r²SCAN is typically 25 to 35% too narrow, by our tests."], "structure": {"cell": {"a": 5.313, "b": 7.976, "c": 8.53, "beta": 92.21}, "sites": [["K", "4e", 0.4299, 0.188, 0.7121], ["Ti", "2a", 0, 0, 0], ["H", "4e", 0.1357, 0.6597, 0.0522], ["F", "4e", 0.0914, 0.2292, 0.9646], ["F", "4e", 0.1776, 0.0036, 0.1918], ["F", "4e", 0.2864, 0.5695, 0.4021], ["F", "4e", 0.2964, 0.6035, 0.0592]], "relaxed_in": "r²SCAN", "starting_structure": "a guess, made by putting other elements into another crystal's structure, and relaxing or resizing it with learned potentials"}, "values": {"r²SCAN_gap_without_the_coupling_eV": 5.35, "r²SCAN_gap_with_the_coupling_eV": 5.34, "valence_top_at": "zone-boundary point k = (0.5, 0, 0)", "conduction_bottom_at": "zone-boundary point k = (0.5, 0, 0)", "valence_spin_splitting_meV": 0, "valence_spin_splitting_coefficient_α_eV_Å": 0, "conduction_spin_splitting_meV": 0, "conduction_spin_splitting_coefficient_α_eV_Å": 0}, "ground_state": {"method": "r²SCAN", "program": "dft", "energy_above_hull_meV_per_atom": 1, "magnetic_order": "none"}, "notes_on_the_results": {"notes": ["Without the coupling, neither edge is a threefold level that lies clear of the other bands, so no split-off energy is given."]}, "run_times": {"this_property": ["r²SCAN+SOC single point with band energies (26 atoms, 24 k-points, with a search for the band edges over many further k-points): 18 s on 16 vCPUs (Intel Xeon)."]}}